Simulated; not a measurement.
{"formula": "Y3InO", "space_group": "P1", "property": "relaxed structure and formation energy", "method": {"name": "r²SCAN+rVV10", "program": "dft", "known_error": "On compounds with a large volume per atom in our tests, it missed measured formation enthalpies by 0.06 eV per atom and volumes by 1.7% on average. Its competing phases and elements may have used any of our builds. Put on one zero, their energies agreed within 0.13 meV per atom in nine of ten, but about one magnetic run in fifty ended in another state."}, "notes": ["A learned potential took the relaxation's first steps, and DFT finished it. No distortion of lower symmetry was looked for, except any that an order of spins or orbitals brings, so the crystal may be unstable against one.", "The hull is built from a list of measured and predicted phases of these elements, in the same method. Most of those were relaxed by a learned potential and then loosely by DFT, which in a few left the potential's cell as it was.", "In our tests the cohesive energies of 22 transition metals missed by 0.4 eV per atom on average, and a compound carries its elements' errors in proportion.", "The states at the Fermi level are averaged over about 0.1 eV.", "A label such as Y1 counts that element's sites, in the structure's order."], "caution": "Some of these results are doubtful; see the notes after them.", "structure": {"cell": {"a": 6.412, "b": 6.562, "c": 6.817, "alpha": 91.34, "beta": 117.39, "gamma": 97.92}, "sites": [["Y", "1a", 0, 0, 0], ["Y", "1a", 0.059, 0.3958, 0.7048], ["Y", "1a", 0.2019, 0.5567, 0.261], ["Y", "1a", 0.4442, 0.0857, 0.5619], ["Y", "1a", 0.6026, 0.3065, 0.1331], ["Y", "1a", 0.8632, 0.8517, 0.4353], ["In", "1a", 0.4261, 0.8271, 0.9475], ["In", "1a", 0.6391, 0.5678, 0.7439], ["O", "1a", 0.135, 0.8705, 0.3186], ["O", "1a", 0.2328, 0.3015, 0.0593]], "relaxed_in": "r²SCAN+rVV10", "before_relaxation": {"source": "a calculated one from the Alexandria database", "space_group": "P1", "cell": {"a": 6.465, "b": 6.627, "c": 6.854, "alpha": 91.33, "beta": 117.47, "gamma": 98.15}, "sites": [["Y", "1a", 0, 0, 0], ["Y", "1a", 0.0695, 0.3951, 0.7072], ["Y", "1a", 0.2031, 0.5583, 0.2624], ["Y", "1a", 0.4456, 0.0841, 0.5647], ["Y", "1a", 0.6075, 0.3036, 0.1386], ["Y", "1a", 0.8604, 0.8426, 0.4363], ["In", "1a", 0.4238, 0.8275, 0.9481], ["In", "1a", 0.6442, 0.5626, 0.7471], ["O", "1a", 0.1318, 0.8726, 0.3215], ["O", "1a", 0.2373, 0.2988, 0.0669]]}}, "values": {"formation_energy_eV_per_atom": -1.53, "energy_above_hull_meV_per_atom": 83, "cohesive_energy_eV_per_atom": 5.24, "band_gap_eV": 0.0, "states_at_fermi_level_per_eV_per_atom": 0.44, "unenhanced_sommerfeld_coefficient_mJ_per_K2_per_mol_of_atoms": 1.05, "density_g_per_cm3": 5.26, "volume_Å3_per_atom": 25.1, "magnetic_order": "ferromagnetic", "kind_of_order_is_decided_in_this_method": false, "net_moment_μB_per_formula_unit": 0.95, "dimensions_of_bonding": 3, "is_polar": true, "nearest_neighbours_Å": {"Y–O": 2.18, "In–In": 2.99}, "neighbours": {"Y1": "2 O at 2.18 and 2.21 Å (106° apart), 3 In (1 at 3.26, 1 at 3.27 and 1 at 3.55 Å) and 6 Y at 3.41 to 3.61 Å", "Y2 and Y6": "1 O at 2.22 to 2.29 Å, 3 In at 3.17 to 3.72 Å and 9 Y at 3.41 to 3.85 Å", "Y3": "2 O at 2.22 and 2.23 Å (154° apart), 3 In (1 at 3.18, 1 at 3.48 and 1 at 3.72 Å) and 9 Y at 3.53 to 3.86 Å", "Y4 and Y5": "1 O at 2.18 Å, 2 In at 3.20 to 3.27 Å and 10 Y at 3.51 to 3.86 Å [1 more In at 3.81 to 3.82 Å]", "In1 and In2": "1 In at 2.99 Å and 9 Y at 3.17 to 3.82 Å", "O1": "4 Y (2 at 2.18 and 2 at 2.22 Å) [OY₄ tetrahedron, angles 106 to 116°]", "O2": "4 Y at 2.18 to 2.29 Å"}, "lowest_mixture_of_other_formulas": [{"formula": "Y2In", "space_group": "P6_3/mmc", "share_of_atoms": 0.6, "formation_energy_eV_per_atom": -0.504, "structure_is_from": "the Materials Project"}, {"formula": "Y2O3", "space_group": "Ia-3", "share_of_atoms": 0.333, "formation_energy_eV_per_atom": -3.922, "structure_is_from": "the Materials Project"}, {"formula": "Y", "share_of_atoms": 0.067}], "energy_above_that_mixture_meV_per_atom": 79}, "notes_on_the_results": {"notes": ["A rougher run with slight opposed spins ended close enough in energy to parallel spins that those may not be the lowest, so the kind of order isn't decided.", "The formation energy is relative to hcp Y (ferromagnetic in r²SCAN+rVV10, unlike the real metal; the moments lower that metal by about 40 meV per Y atom), fcc In and O₂ molecules.", "The crystal lies 83 meV per atom above another structure of this formula, one built by analogy with a form of Pr₃InO, in space group Pm-3m. That structure has a formation energy of −1.613 eV per atom and 21.5 Å³ per atom, and is listed with 5 atoms in its primitive cell. On its own mesh of k-points, that structure's gap is zero in r²SCAN+rVV10.", "DFT often gives a metal weak moments that the real one lacks, so this one's may not be real."]}, "run_times": {"relaxation_and_ground_state": ["The learned potential PET-MAD, first guess at the structure, which DFT may not use (10 atoms): 10 s on 4 vCPUs (AMD EPYC).", "r²SCAN+rVV10 single point, 14 runs (10 atoms): from 10 s (140 k-points, light settings) to 2.8 min (384 k-points, spin-polarised) on 16 vCPUs (Intel Xeon), summing to 14 min.", "r²SCAN+rVV10 relaxation, 3 runs (10 atoms, 180 k-points): from 25 s (6 steps) to 3.7 min (spin-polarised, 7 steps) on 16 vCPUs, summing to 6.0 min.", "r²SCAN+rVV10 single point with band energies (10 atoms, 384 k-points, bands at 484 k-points, spin-polarised): 6.0 min on 16 vCPUs (Intel Xeon).", "Together these used 7.1 vCPU-hours."]}}